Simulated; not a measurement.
{"formula": "AgTaS3", "space_group": "Cmcm", "property": "point defect", "of": {"defect": "Sr on Ag's site"}, "method": {"name": "r²SCAN supercell at one k-point, searched from several starting structures in PBEsol, corrected for its size, and set against HSE06's band edges", "program": "VASP 6.6.1, with our DFT code for the band edges and the permittivity, and pydefect 0.10.1 for the correction", "known_error": "Twenty donors' levels were 0.15 eV from measured ones on average, but the seven deeper than 0.1 eV were 0.4 off and the worst 1.4; formation energies were 0.5 eV off for Schottky and Frenkel pairs, nearly all in halides, and a like calculation of neutral oxygen vacancies was 0.8 eV off; those tests had no host whose gap r²SCAN closes."}, "notes": ["Charges from +1 to −1 were calculated, in a supercell of 50 atoms whose images lie 10.3 Å apart. There, at one mean-value k-point, away from Γ, VASP relaxed eleven defect structures with PBEsol, and then, with r²SCAN, the best at each charge that the defect held. A relaxation stops, often at its first step in the second functional, once it is predicted to gain under 4 meV more in the first or 8 meV in the second, and that gain is counted. One that runs out of steps may have up to 50 meV left. The size correction (after Kumagai and Oba) uses a static permittivity of 12 to 20 by axis, from our DFT code's perturbation theory with r²SCAN. That functional gives this crystal next to no gap, so the permittivity is a rough one, from a coarse k-mesh that avoids the points of high symmetry, and with the response to a field in HSE06.", "The values leave out spin–orbit coupling.", "The remaining notes are on the crystal's structure and ground state.", "A real form can lie above another if it is made at high pressure or temperature. DFT can also misrank two forms, as r²SCAN puts rutile above anatase, and hcp Co above bcc.", "r²SCAN puts Cu's and Ag's filled d levels too high, so such a compound's gap is typically 0.6 to 1.1 eV too narrow, and can close."], "caution": "Some of these results are doubtful; see the notes after them.", "structure": {"cell": {"a": 3.387, "b": 14.139, "c": 7.781}, "sites": [["Ag", "4a", 0, 0, 0], ["Ta", "4c", 0, 0.2627, 0.25], ["S", "4c", 0, 0.8962, 0.25], ["S", "8f", 0, 0.3266, 0.5707]], "relaxed_in": "r²SCAN", "starting_structure": "a measured one from the Crystallography Open Database"}, "values": {"host_band_gap_eV": 0.39, "stable_charges": [1, 0], "transition_levels": [{"charges": "+1/0", "above_valence_band_eV": 0.36, "below_conduction_band_eV": 0.03, "kind": "shallow donor"}], "formation_energy_with_fermi_level_at_valence_band_top_eV": {"+1": 1.12, "0": 1.48}, "formation_energy_with_fermi_level_in_mid_gap_eV": 1.32, "growth_for_these_energies": {"favours_the_defect": "most", "chemical_potentials_from_elements_at_0_K_eV": {"Sr": -4.99, "Ag": -0.21}, "in_equilibrium_with": ["solid TaS₃", "solid AgTa₄S₈ (structure by analogy)", "solid Ag₃TaS₄ (structure by analogy)", "solid Sr₁₇Ta₁₀S₄₂ from the Materials Project"]}}, "ground_state": {"method": "r²SCAN", "program": "our DFT code", "energy_above_hull_meV_per_atom": 11, "magnetic_order": "none"}, "notes_on_the_results": {"notes": ["Aligned by the mean electrostatic potential, HSE06's valence-band top lies 0.32 eV below r²SCAN's, and its conduction-band bottom 0.07 eV above r²SCAN's, whose gap is 0.00 eV with the supercell's settings. Since its bands meet or nearly do, r²SCAN's edges needn't be the same states as HSE06's, so whatever rests on them is rough. Unless it is said below, a deep level stays put while those edges move, so its depth changes by that edge's shift.", "The level (+1/0) is shallow: no deeper state of its electron was found by a search that began in PBEsol, and a hydrogen-like model with a calculated band mass of 0.47 free-electron masses binds it by roughly 0.027 eV.", "At a charge of +1, it has 4 S at 2.72 to 2.82 Å, where Ag had 2 S at 2.44 Å, and lies 0.7 Å off the site.", "At a charge of −1 the extra electrons spread widely from each of the search's usual starting structures that settled in PBEsol, whose conduction band lies too low. So four distorted starting structures were relaxed again at a k-point where that band lies 0.40 eV higher. None gave a settled structure with those electrons localised in the gap. A DX centre isn't ruled out.", "With so narrow a gap in r²SCAN the bands are far from parabolic, so the band mass is rough, and so is a shallow level's depth. Only the nearest neighbours are listed, so longer bonds may be left out.", "The remaining notes are on the crystal's structure and ground state.", "The crystal lies 11 meV per atom above another structure of this formula, one from our own calculations in space group P-1."]}, "run_times": {"this_property": ["Our DFT code, r²SCAN single point (10 atoms, 60 k-points): 10 s on 4 vCPUs (Intel Xeon).", "Our DFT code, HSE06 single point with band energies, 2 runs (10 atoms, 80 k-points): 31 s (bands at 1 k-point) and 58 s (bands at 6 k-points) on 16 vCPUs (AMD EPYC).", "Our DFT code, HSE06 single point (10 atoms, 80 k-points): 23 s on 16 vCPUs (AMD EPYC).", "Our DFT code, r²SCAN single point with band energies (10 atoms, 108 k-points, bands at 4 k-points): 14 s on 4 vCPUs (Intel Xeon).", "Our DFT code, r²SCAN DFPT permittivity and Born charges with their ground state, stopped by an error (10 atoms, 60 k-points): 3.4 min on 16 vCPUs (Intel Xeon).", "Our DFT code, HSE06 DFPT permittivity and Born charges with their ground state (10 atoms, 60 k-points): 7.6 min on 32 vCPUs (AMD EPYC).", "Our DFT code, r²SCAN DFPT Γ-point phonons with their ground state (10 atoms, 60 k-points): 8.9 min on 16 vCPUs (Intel Xeon).", "pydefect, finite-size charge corrections, 9 runs: 2 s each on 4 vCPUs, summing to 18 s.", "Its runs, timed or not, include those on the perfect crystal, and any on an element, but not those behind its hull of competing phases."]}}